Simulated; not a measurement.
{"material": "amorphous Ti₀.₉Y₀.₁O₁.₉₅ on SiGe₃", "family": "amorphous insulators on silicon, germanium and other cubic channels", "design": {"channel": "SiGe3", "host": "Ti", "guest": "Y", "share": 0.1, "nitrogen": 0}, "what": "one cell of amorphous Ti₀.₉Y₀.₁O₁.₉₅", "formula": "Ti32Y4O70", "method": "Quenched from the melt with the learned potential PET-MAD, which also gave the vibrations, and relaxed with its cell in r²SCAN (our DFT code). The gap with vibrations is from one snapshot, so its difference from the gap at rest is noisy. A gap is at Γ. It passes over one filled level for every 20 anions, and up to as many empty ones that are spread over fewer than ten atoms. The number of empty levels that are passed over is 0 in r²SCAN, 0 in HSE06, and in dielectric-dependent PBE0 0 at rest and 3 in the snapshot. So those four gaps may not all end on the same level. With no empty level passed over in each, and the same filled ones, the gaps would be 3.34, 4.50, 4.99 and 4.48 eV. Our DFT code is version 0.2.0, and VASP is version 6.6.1, in our patched build r10. PET-MAD gives forces in two ways, as the gradient of its energy and by a quicker direct prediction, which needn't agree with it. This cell was quenched with the gradient, and the glasses in the method's own check against measurements with the direct forces. The optical permittivity is from r²SCAN in VASP.", "check_against_measurements": {"summary": "This method failed its check, against internal photoemission from one group on 12 channels and photoemission from seven groups on silicon. Between channels, a change in the insulator's conduction edge over the channel's valence edge was 0.68 eV off (root mean square), where 0.5 was allowed and predicting no change gives 0.70. A change of insulator was 0.69 eV off for electrons, against 0.64, and 0.87 for holes, against 0.92. Without silica, both were about twice as far off as predicting no change. Against internal photoemission, the conduction edges of insulators other than silica lay 0.5 eV too low on silicon, on average, and 0.5 eV too high on germanium. Barriers for holes were 0.7 eV too high on average, and Al₂O₃'s and HfO₂'s on silicon 0.9 to 2.3 eV too high. Nine of the alloy channels weren't compared, SiGe among them. The channel's gap, which the barrier for electrons subtracts, is unchecked, as are the density, the permittivity and the bonds.", "properties": {}}, "caveats": ["By our own rule, a cell is partly crystallised if its cations' strongest Bragg peak is over half a perfect crystal's. Glassy ones have 0.15 to 0.4 of it, and some lie between.", "The hybrid's gaps of these glasses can miss those of real films by about 2 eV either way. Silica's is 9.9 eV against a measured 8.9 (Afanas'ev and Stesmans, 2000)."], "quench_ps": 13.8, "partly_crystallised": false, "density_g_cm3": 3.474, "optical_permittivity_zz": 4.542, "gap_ev": {"r2scan": 3.336, "hse06": 4.499, "dielectric_dependent_pbe0": 4.986, "dielectric_dependent_pbe0_with_vibrations": 4.911}, "cations": {"Ti": {"anions_around": 5.094, "median_bond_angstrom": 1.894}, "Y": {"anions_around": 7.5, "median_bond_angstrom": 2.346}}, "largest_force_left_ev_angstrom": 0.053, "structure_from_learned_potential": {"lattice_angstrom": [[11.266, 0.0, 0.0], [0.0, 11.266, 0.0], [0.0, 0.0, 11.266]], "sites_fractional": [["O", 0.6173, 0.2349, 0.7219], ["O", 0.9972, 0.0212, 0.4504], ["O", 0.1114, 0.7354, 0.8935], ["O", 0.4375, 0.4702, 0.1043], ["O", 0.1371, 0.3296, 0.6197], ["O", 0.2674, 0.2634, 0.9959], ["Ti", 0.4567, 0.3192, 0.2105], ["Ti", 0.8926, 0.5871, 0.6362], ["Ti", 0.4536, 0.645, 0.0895], ["Ti", 0.1364, 0.2905, 0.313], ["Ti", 0.133, 0.9395, 0.4637], ["Ti", 0.5129, 0.4147, 0.958], ["Ti", 0.8652, 0.953, 0.216], ["O", 0.8412, 0.8233, 0.2986], ["O", 0.1158, 0.1727, 0.2023], ["O", 0.3536, 0.7244, 0.4445], ["Ti", 0.4581, 0.1987, 0.7537], ["O", 0.3024, 0.0055, 0.0945], ["O", 0.2799, 0.7015, 0.7064], ["Ti", 0.3803, 0.0108, 0.2884], ["O", 0.8054, 0.0906, 0.2879], ["O", 0.1104, 0.8727, 0.6471], ["Y", 0.5992, 0.4332, 0.6779], ["Ti", 0.1073, 0.4667, 0.5464], ["O", 0.0672, 0.5996, 0.6475], ["O", 0.1665, 0.6604, 0.2174], ["O", 0.7893, 0.0614, 0.7868], ["O", 0.6553, 0.4495, 0.8895], ["O", 0.3206, 0.7305, 0.0481], ["Y", 0.6902, 0.1783, 0.1274], ["Y", 0.2883, 0.5448, 0.3367], ["Ti", 0.2534, 0.2173, 0.5844], ["O", 0.4267, 0.4051, 0.3484], ["Ti", 0.5147, 0.702, 0.7972], ["O", 0.4545, 0.5644, 0.7233], ["O", 0.4496, 0.6321, 0.2599], ["O", 0.2212, 0.9906, 0.3284], ["O", 0.774, 0.953, 0.0881], ["Ti", 0.1833, 0.003, 0.7311], ["O", 0.5569, 0.992, 0.0605], ["O", 0.8167, 0.6897, 0.5385], ["O", 0.2652, 0.5286, 0.5338], ["O", 0.4562, 0.9555, 0.4285], ["Ti", 0.1605, 0.196, 0.899], ["O", 0.8718, 0.4855, 0.9699], ["O", 0.4965, 0.6002, 0.9402], ["O", 0.4468, 0.3477, 0.8259], ["Ti", 0.7653, 0.6974, 0.3879], ["O", 0.6611, 0.668, 0.776], ["O", 0.027, 0.9255, 0.1896], ["Ti", 0.0279, 0.7396, 0.2608], ["O", 0.8547, 0.1863, 0.9902], ["O", 0.5881, 0.7437, 0.1174], ["Ti", 0.9101, 0.3462, 0.0399], ["O", 0.0927, 0.0765, 0.993], ["O", 0.5195, 0.844, 0.9018], ["O", 0.7735, 0.7261, 0.9685], ["O", 0.5168, 0.0474, 0.6672], ["O", 0.6226, 0.7734, 0.4042], ["O", 0.9712, 0.2634, 0.3785], ["Ti", 0.6428, 0.8539, 0.0229], ["O", 0.4325, 0.1574, 0.2422], ["O", 0.7178, 0.5461, 0.342], ["O", 0.0278, 0.3932, 0.1557], ["O", 0.1105, 0.4497, 0.3798], ["O", 0.516, 0.5476, 0.5106], ["Ti", 0.1342, 0.7281, 0.7292], ["Ti", 0.1482, 0.0324, 0.1404], ["Ti", 0.9321, 0.7577, 0.9368], ["Ti", 0.7716, 0.5695, 0.8694], ["O", 0.6919, 0.9556, 0.5714], ["O", 0.4015, 0.2625, 0.6057], ["Ti", 0.5375, 0.9206, 0.5692], ["Y", 0.8946, 0.4393, 0.3202], ["O", 0.0465, 0.0964, 0.7812], ["Ti", 0.5887, 0.4438, 0.395], ["O", 0.0912, 0.7982, 0.4031], ["Ti", 0.1696, 0.6739, 0.0425], ["O", 0.2585, 0.1683, 0.7589], ["O", 0.1961, 0.523, 0.0017], ["O", 0.9322, 0.913, 0.911], ["Ti", 0.8875, 0.1367, 0.4269], ["O", 0.8098, 0.3344, 0.1635], ["O", 0.2518, 0.37, 0.2128], ["Ti", 0.6971, 0.0976, 0.6608], ["O", 0.6602, 0.3658, 0.5041], ["O", 0.4872, 0.7825, 0.6445], ["O", 0.4453, 0.1053, 0.8907], ["O", 0.7912, 0.4902, 0.7162], ["O", 0.9088, 0.6661, 0.7961], ["O", 0.2302, 0.045, 0.5732], ["O", 0.0027, 0.72, 0.0843], ["Ti", 0.173, 0.3799, 0.0665], ["O", 0.2762, 0.9441, 0.8406], ["O", 0.607, 0.3189, 0.2671], ["O", 0.9314, 0.628, 0.3151], ["Ti", 0.3903, 0.6294, 0.5851], ["Ti", 0.4151, 0.9751, 0.9662], ["Ti", 0.4706, 0.7714, 0.343], ["O", 0.4256, 0.8709, 0.2258], ["O", 0.8005, 0.1672, 0.5545], ["O", 0.9365, 0.4731, 0.5256], ["O", 0.547, 0.2835, 0.0499], ["O", 0.2299, 0.2287, 0.4204], ["O", 0.0592, 0.3151, 0.9415], ["Ti", 0.9173, 0.0698, 0.8827]]}, "structure_after_r2scan": {"lattice_angstrom": [[11.22, 0.044, -0.046], [0.044, 11.239, -0.049], [-0.046, -0.049, 11.401]], "sites_fractional": [["O", 0.6187, 0.23, 0.7294], ["O", 0.9976, 0.0185, 0.45], ["O", 0.1093, 0.7306, 0.8897], ["O", 0.4426, 0.4697, 0.1041], ["O", 0.1423, 0.3365, 0.6189], ["O", 0.2665, 0.259, 0.0025], ["Ti", 0.4586, 0.3196, 0.207], ["Ti", 0.8921, 0.5904, 0.6346], ["Ti", 0.4489, 0.6447, 0.0845], ["Ti", 0.1442, 0.2883, 0.3177], ["Ti", 0.135, 0.9363, 0.4647], ["Ti", 0.5138, 0.4126, 0.9578], ["Ti", 0.8624, 0.9535, 0.2158], ["O", 0.8411, 0.8222, 0.295], ["O", 0.1206, 0.1717, 0.2074], ["O", 0.3585, 0.7295, 0.4431], ["Ti", 0.4572, 0.1932, 0.7604], ["O", 0.2925, 0.9992, 0.0855], ["O", 0.293, 0.7019, 0.7153], ["Ti", 0.3811, 0.02, 0.3083], ["O", 0.8089, 0.0929, 0.2899], ["O", 0.1178, 0.8708, 0.6424], ["Y", 0.5956, 0.4221, 0.6758], ["Ti", 0.1105, 0.4723, 0.5454], ["O", 0.0691, 0.6053, 0.6488], ["O", 0.1652, 0.6623, 0.2137], ["O", 0.7925, 0.0596, 0.7879], ["O", 0.6531, 0.4488, 0.8869], ["O", 0.3172, 0.7367, 0.0467], ["Y", 0.6961, 0.1812, 0.1279], ["Y", 0.2869, 0.5491, 0.3339], ["Ti", 0.2564, 0.2204, 0.5872], ["O", 0.4316, 0.4116, 0.3411], ["Ti", 0.5005, 0.6966, 0.7977], ["O", 0.4569, 0.5569, 0.715], ["O", 0.4383, 0.6413, 0.2513], ["O", 0.2213, 0.9881, 0.3335], ["O", 0.7686, 0.9571, 0.0902], ["Ti", 0.1804, 0.0063, 0.728], ["O", 0.5513, 0.9875, 0.0567], ["O", 0.8206, 0.6946, 0.5355], ["O", 0.2666, 0.5364, 0.5285], ["O", 0.459, 0.962, 0.4412], ["Ti", 0.1615, 0.1957, 0.9019], ["O", 0.87, 0.4876, 0.9658], ["O", 0.48, 0.5933, 0.9341], ["O", 0.4442, 0.344, 0.8303], ["Ti", 0.7714, 0.6922, 0.385], ["O", 0.6513, 0.6716, 0.7893], ["O", 0.0252, 0.9251, 0.1894], ["Ti", 0.0265, 0.7421, 0.2575], ["O", 0.8525, 0.1901, 0.9899], ["O", 0.5832, 0.7412, 0.111], ["Ti", 0.9089, 0.3502, 0.0368], ["O", 0.0825, 0.0825, 0.9961], ["O", 0.511, 0.8399, 0.9018], ["O", 0.7732, 0.7298, 0.969], ["O", 0.5152, 0.0431, 0.6786], ["O", 0.6265, 0.767, 0.3914], ["O", 0.9773, 0.262, 0.3809], ["Ti", 0.6388, 0.8515, 0.0184], ["O", 0.4237, 0.1609, 0.2441], ["O", 0.724, 0.5361, 0.3499], ["O", 0.0279, 0.3946, 0.1517], ["O", 0.1123, 0.4497, 0.3797], ["O", 0.5202, 0.5461, 0.5051], ["Ti", 0.1452, 0.7297, 0.7298], ["Ti", 0.1449, 0.0318, 0.1381], ["Ti", 0.9304, 0.7569, 0.9348], ["Ti", 0.7682, 0.5705, 0.8625], ["O", 0.6919, 0.954, 0.5749], ["O", 0.4061, 0.2615, 0.6117], ["Ti", 0.5375, 0.9206, 0.5792], ["Y", 0.9019, 0.4376, 0.3173], ["O", 0.0452, 0.0956, 0.7834], ["Ti", 0.5932, 0.4343, 0.3945], ["O", 0.0894, 0.7965, 0.3993], ["Ti", 0.1679, 0.6754, 0.0405], ["O", 0.2566, 0.1709, 0.7591], ["O", 0.2004, 0.5233, 0.0048], ["O", 0.9325, 0.9132, 0.9142], ["Ti", 0.8909, 0.1374, 0.4291], ["O", 0.811, 0.3391, 0.1612], ["O", 0.2523, 0.3714, 0.214], ["Ti", 0.7018, 0.097, 0.6634], ["O", 0.6519, 0.3499, 0.5054], ["O", 0.492, 0.776, 0.6423], ["O", 0.438, 0.1046, 0.8947], ["O", 0.7831, 0.4959, 0.7086], ["O", 0.9019, 0.6645, 0.7948], ["O", 0.2274, 0.0497, 0.5723], ["O", 0.0018, 0.7209, 0.0806], ["Ti", 0.1729, 0.3806, 0.0685], ["O", 0.2698, 0.9444, 0.8379], ["O", 0.6098, 0.3118, 0.2675], ["O", 0.9305, 0.627, 0.3097], ["Ti", 0.3995, 0.6289, 0.5782], ["Ti", 0.4091, 0.9716, 0.967], ["Ti", 0.472, 0.7747, 0.3391], ["O", 0.4307, 0.8883, 0.234], ["O", 0.8064, 0.1639, 0.559], ["O", 0.9395, 0.4773, 0.525], ["O", 0.5479, 0.2808, 0.0515], ["O", 0.2415, 0.2283, 0.4224], ["O", 0.0607, 0.3171, 0.9393], ["Ti", 0.9197, 0.0706, 0.8875]]}, "run_times": ["r²SCAN and HSE06 on the channel's crystal in our DFT code (8 atoms): 227 s on 16 vCPUs (AMD EPYC).", "melt and quench of the insulator on the channel with PET-MAD, 10 runs (225 atoms): 812 to 1,504 s each on 16 vCPUs (AMD EPYC, Intel Xeon).", "r²SCAN relaxation of the stack in our DFT code, 10 runs (225 atoms): 201 to 910 s each on 16 vCPUs (AMD EPYC, Intel Xeon).", "melt, quench and vibrations of the glass with PET-MAD, on its energy's gradient, 6 runs (106 atoms): 2,043 to 2,252 s each on 4 vCPUs (Intel Xeon).", "r²SCAN relaxation of the glass in our DFT code, 6 runs (106 atoms): 168 to 491 s each on 16 vCPUs (AMD EPYC, Intel Xeon).", "levels of the glass in our DFT code, once with HSE06 and twice with dielectric-dependent PBE0, 6 runs (106 atoms): 276 to 435 s each on 16 vCPUs (AMD EPYC)."]}